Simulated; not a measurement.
{"film": "amorphous In–Ga–Zn oxide (In:Ga:Zn = 1:1:4)", "defect": "an oxygen vacancy", "method": "Plane-wave PAW DFT in VASP 6.6.1, with the potentials In_d, Ga_d_GW, Zn, O and H, at 450 eV, in a periodic amorphous cell of about 72 metal atoms, made self-consistent at the one k-point (¼, ¼, ¼). Each run begins with a rough one in PBEsol, which in a charged cell gives a BRMIX warning, as it starts from neutral atoms. Every run is a single point at a structure that r²SCAN relaxed in our DFT code, in a cell that a learned potential had quenched. A defect's structure is a minimum from a search about one site. It needn't be the lowest there, nor its charge the stable one. The cell has one defect for about 100 O, and a uniform background cancels any charge. Its O are matched to the perfect film's by the least movement, which also names any vacant site, and a distance from the defect is from the nearest of that site and its H. The O K edge is the absorption of X-rays by one O's 1s electron, in the dipole approximation, as the mean of three polarisations. The cell is made self-consistent, without spin, with a whole 1s electron or half of one taken from that O and from the cell, in the meta-GGA r²SCAN or LAK. With that density held, the empty levels are found at four special k-points. A line's energy is its level, plus the cost in total energy of the whole hole in the same functional, plus one constant for each method, which puts crystalline ZnO's highest peak at 537.6 eV, the median of seven published spectra, which span 1.1 eV. Lines are Gaussians, 1 eV wide at half height, and there are no vibrations or excitations of a second electron. Everything is for 528 to 548 eV. The edge is where the cross-section first reaches 0.25 Mb, the mean energy is weighted by it, and a peak is a maximum that stands out by 3% of the highest. An initial-state shift is the depth of r²SCAN's 1s level with no hole, less the mean in the perfect cell. For that, the levels of the half of the atoms that lie furthest from the defect are aligned with the perfect cell's. The O is the hydroxyl's, or at a vacancy the one within 4 Å whose level the vacancy changes most, up or down. It's compared with the O at the same site of the perfect film. A film's spectrum would be the mean over all its O. The initial-state shifts aren't corrected for the charged defect's periodic images or background. In, Ga and Zn count as bonded to O within 2.65, 2.35 and 2.5 Å, and to H within 2.45, 2.2 and 2.25, and H to O within 1.3.", "film's_making": "The film is modelled by 6 cubic, periodic and stoichiometric cells of 156 atoms, with no surface and no hydrogen of their own. A learned potential cooled each from a melt, at 10 K/ps from 1,900 to 700 K, at no pressure. 2 more of this film's cells were dropped for beginning to crystallise. r²SCAN relaxed the cells to zero pressure, though a cube keeps a shear stress of about 1 GPa, and aged them: it put a vacancy (neutral, and +2) or a proton at each O, or a hydride beside each metal atom, relaxed, undid that and relaxed again, and kept any form that was over 0.04 eV lower with no O–O or metal–metal bond. A wider search can still find lower ones. A sputtered or ALD film isn't made so, and its structure may differ.", "known_errors": "At three sites in r²SCAN with a whole hole, a 3×3×3 mesh in place of the four k-points changed the cross-section by 1% on average, and moved the edge and peaks by at most 0.1 eV, though a faint peak can come or go. No larger cell was tried, and no second code has repeated a spectrum.", "lab_check": "Six measured peaks of crystalline β-Ga₂O₃, In₂O₃ and Mg(OH)₂ were compared with our nearest ones. On the scale that we had fixed beforehand, from the highest peaks of ZnO and MgO, r²SCAN's with a whole hole were 1.0 eV off on average, or 30% of the peaks' spacing, which misses our bar of 15%. That matched different peaks of MgO, so after seeing the spectra we set the scale here on ZnO alone. On it the miss is 0.5 eV (15%) with a whole hole in either functional, which is no fresh test. Half a hole does as well on the oxides, but gives no separate first peak in the hydroxide. The heights weren't checked, and we found no measured spectrum of a film like these or of a defect.", "series": "O K edges: oxygen vacancies in amorphous In–Ga–Zn oxide (In:Ga:Zn = 1:1:4)", "cell": {"name": "cell 1, site 83", "atoms_with_no_defect": "In12 Ga12 Zn48 O84", "side_Å": 12.49, "film's_density_g/cm³": 5.7}, "charge": "+2", "metals_about_the_vacant_site_in_the_perfect_film": "GaZn3", "atoms_within_4_Å_of_the_defect_or_described_below,_by_their_numbers_in_this_cell,_xyz_in_Å": "the vacant site: 0.00 0.00 0.00; O 111: 1.10 1.65 0.39; Zn 68: -0.27 -0.93 2.02; Zn 43: -1.82 1.47 0.50; O 152: -1.57 -1.65 0.81; Ga 21: 2.32 0.58 -0.40; Zn 65: -1.52 -1.68 -1.20; O 98: -1.09 0.96 2.15; O 83: 1.90 -0.28 -1.99; O 129: -0.77 -0.50 -2.79; O 77: -2.21 1.52 -1.42; Ga 23: -0.82 1.35 -2.65; Zn 42: 0.96 1.68 2.44; O 94: 3.07 -0.48 0.88; Zn 40: 0.93 -1.73 -2.73; Zn 35: 0.91 3.41 -0.33; O 104: 1.15 -2.54 2.25; O 151: 0.79 -0.22 3.55; O 99: -0.38 -3.05 -1.98; O 82: -1.30 3.39 0.49; O 117: -0.10 3.05 -2.20; Zn 56: -3.33 -0.90 1.54; O 119: -3.76 0.81 0.69", "O": "atom 152", "is": "the most changed O within 4 Å", "neighbours_(and_how_many_O_each_metal_has)": "Zn at 1.92 Å (4 O), Zn at 2.00 Å (4 O), Zn at 2.01 Å (4 O), Zn at 2.05 Å (4 O)", "from_the_defect_Å": 2.42, "in_the_perfect_film": "Zn at 1.93 Å (4 O), Zn at 1.94 Å (4 O), Zn at 1.97 Å (4 O), Zn at 2.08 Å (5 O)", "moved_from_there_Å": 0.25, "initial-state_shift_in_r²SCAN_eV": 0.64, "of_which_the_change_from_the_perfect_film_eV": 0.56, "absorption_in_the_perfect_film": {"cross-section_in_Mb_at_every_0.5_eV_from_528_eV": {"r²SCAN, whole hole": "0.00 0.00 0.00 0.00 0.00 0.00 0.02 0.07 0.17 0.33 0.55 0.81 0.94 0.91 0.92 0.96 0.92 0.86 0.82 0.81 0.83 0.82 0.81 0.70 0.57 0.49 0.43 0.38 0.34 0.34 0.32 0.31 0.34 0.41 0.48 0.45 0.38 0.38 0.44 0.42 0.37", "r²SCAN, half a hole": "0.00 0.00 0.00 0.00 0.01 0.02 0.06 0.13 0.22 0.35 0.54 0.72 0.78 0.83 0.93 0.99 1.00 0.97 0.96 0.99 1.04 1.08 1.06 0.90 0.75 0.66 0.57 0.48 0.45 0.42 0.38 0.39 0.46 0.55 0.54 0.45 0.43 0.50 0.51 0.45 0.41", "LAK, whole hole": "0.00 0.00 0.00 0.00 0.00 0.01 0.03 0.09 0.20 0.36 0.58 0.84 0.94 0.89 0.90 0.92 0.87 0.81 0.79 0.79 0.80 0.79 0.77 0.66 0.55 0.47 0.41 0.36 0.32 0.32 0.31 0.30 0.32 0.40 0.47 0.44 0.37 0.38 0.44 0.42 0.36"}, "peaks_in_eV_(and_Mb)": {"r²SCAN, whole hole": "534.0 (0.94), 535.4 (0.96), 545.1 (0.48), 547.1 (0.45)", "r²SCAN, half a hole": "535.7 (1.01), 538.7 (1.09), 544.7 (0.57), 546.8 (0.52)", "LAK, whole hole": "533.9 (0.94), 535.4 (0.92), 545.1 (0.47), 547.1 (0.44)"}, "edge_eV": {"r²SCAN, whole hole": 532.27, "r²SCAN, half a hole": 532.13, "LAK, whole hole": 532.19}, "mean_energy_eV": {"r²SCAN, whole hole": 538.78, "r²SCAN, half a hole": 539.04, "LAK, whole hole": 538.72}}, "absorption_with_the_defect": {"cross-section_in_Mb_at_every_0.5_eV_from_528_eV": {"r²SCAN, whole hole": "0.00 0.00 0.00 0.00 0.00 0.00 0.01 0.05 0.16 0.36 0.68 1.03 1.19 1.14 1.09 0.97 0.84 0.81 0.78 0.69 0.66 0.69 0.69 0.58 0.44 0.39 0.40 0.38 0.37 0.40 0.37 0.33 0.32 0.35 0.40 0.44 0.43 0.40 0.38 0.38 0.40", "r²SCAN, half a hole": "0.00 0.00 0.00 0.00 0.00 0.01 0.04 0.11 0.22 0.39 0.62 0.89 1.05 1.13 1.14 1.03 1.04 1.08 0.98 0.87 0.89 0.96 0.92 0.72 0.56 0.54 0.50 0.46 0.49 0.48 0.42 0.39 0.40 0.45 0.50 0.50 0.47 0.44 0.45 0.45 0.44", "LAK, whole hole": "0.00 0.00 0.00 0.00 0.00 0.00 0.02 0.08 0.22 0.45 0.78 1.06 1.12 1.05 1.02 0.90 0.79 0.78 0.73 0.66 0.64 0.68 0.67 0.56 0.42 0.38 0.39 0.37 0.36 0.38 0.35 0.31 0.31 0.33 0.39 0.42 0.42 0.39 0.37 0.38 0.39"}, "peaks_in_eV_(and_Mb)": {"r²SCAN, whole hole": "534.0 (1.19), 538.7 (0.70), 545.6 (0.44)", "r²SCAN, half a hole": "534.8 (1.16), 536.4 (1.09), 538.6 (0.97), 542.2 (0.50), 545.2 (0.50)", "LAK, whole hole": "533.9 (1.13), 538.7 (0.69), 545.6 (0.43)"}, "edge_eV": {"r²SCAN, whole hole": 532.26, "r²SCAN, half a hole": 532.11, "LAK, whole hole": 532.09}, "mean_energy_eV": {"r²SCAN, whole hole": 538.52, "r²SCAN, half a hole": 538.75, "LAK, whole hole": 538.43}}, "change_from_the_perfect_film_eV": {"edge": {"r²SCAN, whole hole": 0.0, "r²SCAN, half a hole": -0.02, "LAK, whole hole": -0.1}, "mean energy": {"r²SCAN, whole hole": -0.26, "r²SCAN, half a hole": -0.29, "LAK, whole hole": -0.29}}, "run_times": ["r²SCAN ground state, with core levels and field gradients, in VASP, 2 runs (155 to 156 atoms): 589 to 739 s each on 16 vCPUs (AMD EPYC).", "r²SCAN single point with a core hole, and its absorption at that density, in VASP, 2 runs (155 to 156 atoms): 1,239 to 1,455 s each on 16 vCPUs (AMD EPYC, Intel Xeon).", "r²SCAN single point with half a core hole, and its absorption at that density, in VASP, 2 runs (155 to 156 atoms): 1,741 to 1,830 s each on 16 vCPUs (AMD EPYC, Intel Xeon).", "LAK single point with a core hole, and its absorption at that density, in VASP, 2 runs (155 to 156 atoms): 1,664 to 1,947 s each on 16 vCPUs (AMD EPYC, Intel Xeon).", "LAK ground state, with core levels and field gradients, in VASP, 2 runs (155 to 156 atoms): 659 to 873 s each on 16 vCPUs (AMD EPYC, Intel Xeon)."]}